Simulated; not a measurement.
{"formula": "IrGeP", "space_group": "Pmn2_1", "property": "band gap under pressure", "method": {"name": "r²SCAN, from cells of slightly less and more volume with the shape and atoms relaxed, at 0 K", "program": "dft", "known_error": "In our tests of r²SCAN on nine mostly stiff crystals without moments, the gap's dE/d ln V was on average 1.0 eV from the measured one and its dE/dP 7 meV per GPa, though a soft crystal's error per GPa can be many times that."}, "notes": ["The slopes leave out spin–orbit coupling, which can change them."], "caution": "The crystal's structure or ground state is in some doubt; see the notes after the results.", "values": {"gap_slope_with_pressure_meV_per_GPa": -6.9, "gap_slope_with_log_volume_eV": 1.24, "least_direct_gap_slope_with_log_volume_eV": -1.58, "hydrostatic_bulk_modulus_GPa": 181}, "structure": {"cell": {"a": 2.904, "b": 5.388, "c": 6.101}, "sites": [["Ir", "2a", 0, 0.2265, 0], ["Ge", "2a", 0, 0.4099, 0.3724], ["P", "2a", 0, 0.0816, 0.6323]], "relaxed_in": "r²SCAN", "starting_structure": "a calculated one from the Alexandria database"}, "ground_state": {"method": "r²SCAN", "program": "dft", "energy_above_hull_meV_per_atom": 10, "band_gap_eV": 0.17, "band_gap_with_spin_orbit_eV": 0.14, "magnetic_order": "none"}, "notes_on_the_results": {"notes": ["With 1% less and more volume (steps of 0.01 in ln V), and the shape and atoms relaxed, the pressure changes by +1.85 and −1.76 GPa, which is a bulk modulus of 181 GPa. Each 1% of volume changes a by 0.46%, b by 0.25% and c by 0.29%.", "The r²SCAN gap changes by −13 meV when squeezed and by +12 meV when stretched, so dE/d ln V is 1.24 eV and dE/dP is −6.9 meV per GPa.", "The least direct gap changes by +15 meV when squeezed and by −17 meV when stretched, so its dE/d ln V is −1.58 eV and its dE/dP is 8.7 meV per GPa.", "The remaining notes are on the crystal's structure and ground state.", "In r²SCAN, a gap as narrow as this crystal's is often half the real one, or less."]}, "run_times": {"this_property": ["r²SCAN relaxation in a fixed cell, 6 runs (6 atoms, 396 k-points): from 18 s (1 step) to 49 s (5 steps) on 4 vCPUs (AMD EPYC), summing to 3.4 min.", "r²SCAN single point with band energies, 3 runs (6 atoms, bands at 229 k-points): from 23 s (240 k-points) to 27 s (216 k-points) on 4 vCPUs (AMD EPYC), summing to 76 s.", "Together these used 19 vCPU-minutes."]}}